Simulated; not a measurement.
{"formula": "Nb3VS6", "space_group": "P6_322", "property": "dilute substitutional solute", "of": {"solute": "Ni"}, "method": {"name": "r²SCAN supercell, relaxed in a fixed cell and corrected for its strain", "program": "dft", "known_error": "In pure non-magnetic metals, plain r²SCAN missed 22 measured heats of solution by 0.13 eV on average and up to 0.5, 32 changes of volume by 0.6 Å³ and up to 3.8, with transition metals' the worst, and 18 bindings with a vacancy by 0.07 eV and up to 0.2, and all three heats at saturation were 0.3 to 0.7 eV too high; no compound was checked; no magnet was checked in this functional."}, "notes": ["One atom of Ni took the place of one of V or Nb or S in an antiferromagnetic supercell of 60 atoms that repeats every 10.0 Å, and the atoms were relaxed in the fixed cell. Each of four unlike sites was calculated.", "An element's sites are numbered in the order in which the structure lists them.", "The remaining notes are on the crystal's structure and ground state.", "r²SCAN can give a metal moments that are too large, or that the real one lacks, and can choose the wrong order."], "caution": "Some of these results are doubtful; see the notes after them.", "structure": {"cell": {"a": 5.8, "c": 12.218}, "sites": [["Nb", "2a", 0, 0, 0], ["Nb", "4f", "1/3", "2/3", 0.5024], ["V", "2c", "1/3", "2/3", 0.25], ["S", "12i", 0.0032, 0.3346, 0.372]], "relaxed_in": "r²SCAN", "starting_structure": "a calculated one from the Materials Project"}, "values": {"replaces": "V", "heat_of_solution_from_its_element_eV": -0.77, "chemical_potential_of_the_replaced_atom_for_that_heat_from_its_element_eV": -2.85, "heat_of_solution_at_saturation_eV": -0.09, "change_of_volume_Å3_per_solute_atom": -1.6, "solute_moment_μB": 1.3}, "ground_state": {"method": "r²SCAN", "program": "dft", "energy_above_hull_meV_per_atom": 0, "magnetic_order": "antiferromagnetic", "kind_of_order_is_decided_in_this_method": false}, "notes_on_the_results": {"notes": ["Its heat of solution on V is −0.77 eV, counted from ferromagnetic fcc Ni (space group Fm-3m), so dissolving it gives off heat. That is for the growth of the host that favours the solute most, with a chemical potential, counted from the element at 0 K, of −2.85 eV for V, in equilibrium with solid Nb₄VS₈ from the Materials Project. The heat would be 0.87 eV on Nb1, 1.13 eV on Nb2 and 1.97 eV on S, in the growth that favours each. So those differences needn't be site preferences. The Ni prefers the site of V to that of Nb1 by 2.87 eV where the host is grown poorest in V, the site of V to that of Nb1 by 1.65 eV where it is poorest in Nb, and the site of V to that of S by 0.30 eV where it is poorest in S. At saturation the heat on V is −0.09 eV, with chemical potentials, counted from the elements at 0 K, of −0.68 eV for Ni and −2.85 eV for V, in equilibrium with solid NiNb₃S₆ from the Materials Project. With little or no cost even then, it may dissolve far beyond the dilute limit, or form a compound that isn't listed.", "With the Ni on V, relaxing moves the nearest atoms: 6 S by 0.01 Å inwards. The Ni stays on the site, and as nearest neighbours has 6 S at 2.42 Å. By the cell's stress and the host's bulk modulus, each atom of Ni would shrink the crystal by 1.6 Å³, or 9% of a mean atom's volume. The Ni has a moment of 1.27 μB. A real solute's may fluctuate or be screened, which this calculation can't show, and its size and heat depend on it. The cell has a net moment of 3.76 μB, along the solute's.", "On Nb1 the Ni would change the volume by +2.8 Å³, ends 0.58 Å off the site, has a moment of 0.96 μB, and has 4 S at 2.29 to 2.37 Å. On Nb2 it would change the volume by +1.1 Å³, ends 0.53 Å off the site, has a moment of 1.04 μB, and has 5 S at 2.27 to 2.56 Å. On S it would change the volume by −4.1 Å³, has a moment of 0.20 μB, and has 3 Nb at 2.56 to 2.89 Å, 1 V at 2.57 Å and 2 S at 3.00 to 3.06 Å.", "No site between the atoms was calculated. Each cell was relaxed again after the Ni had been pushed 0.3 Å off its place, so that no symmetry could hold it. That lowered the cell's energy by 0.05 eV for the lone Ni on Nb1 and 0.24 eV for the lone Ni on Nb2, and the results above are for those forms. A lower form may still have been missed. Zero-point motion and the entropy of vibrations are left out.", "Only the neutral solute was calculated. The host's bands only touch or overlap slightly, so the real crystal may have a gap, and a charged solute may then cost less.", "The remaining notes are on the crystal's structure and ground state.", "The magnetic order is undecided, since the lowest states are too close to rank with confidence.", "The ground state's bands, in r²SCAN, touch or overlap only slightly, and that functional can close a real gap."]}, "run_times": {"this_property": ["Choice of a supercell: 3 s on 16 vCPUs (AMD EPYC).", "r²SCAN single point, 21 runs (spin-polarised): from 40 s (20 atoms, 540 k-points) to 11 min (60 atoms, 180 k-points) on 16 vCPUs (AMD EPYC), summing to 59 min.", "r²SCAN relaxation in a fixed cell, 15 runs (60 atoms, 3×3×3 k-mesh, spin-polarised): from 58 s (4 steps) to 5.0 min (7 steps) on 16 vCPUs (AMD EPYC), summing to 39 min.", "Together these used 26 vCPU-hours.", "Its runs, timed or not, include those on the perfect crystal, but not any shared ones behind its elements' energies and its competing phases."]}}